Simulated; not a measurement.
{"formula": "Ru4Si3", "space_group": "Pnma", "property": "pair of antisites", "of": {"defect": "Ru and Si on each other's sites", "charge": 0}, "method": {"name": "r²SCAN supercell, relaxed in a fixed cell", "program": "dft", "known_error": "It wasn't checked against measurement; in seven tests a larger cell changed it by up to 0.34 eV, and may change it by more where the two atoms aren't neighbours or leave their sites."}, "notes": ["Two nearby atoms of unlike elements, from among Ru and Si, were exchanged in a supercell of 112 atoms that repeats every 9.5 Å, and all atoms were relaxed in the fixed cell.", "An element's sites are numbered in the order in which the structure lists them."], "values": {"energy_to_exchange_two_nearby_atoms_eV": 1.76}, "structure": {"cell": {"a": 5.177, "b": 4.008, "c": 17.13}, "sites": [["Ru", "4c", 0.0094, 0.25, 0.1067], ["Ru", "4c", 0.1733, 0.25, 0.5294], ["Ru", "4c", 0.3414, 0.25, 0.8361], ["Ru", "4c", 0.346, 0.25, 0.2358], ["Si", "4c", 0.0043, 0.25, 0.3965], ["Si", "4c", 0.1506, 0.25, 0.9664], ["Si", "4c", 0.377, 0.25, 0.69]], "relaxed_in": "r²SCAN", "starting_structure": "a calculated one from the Materials Project"}, "ground_state": {"method": "r²SCAN", "program": "dft", "energy_above_hull_meV_per_atom": 11, "magnetic_order": "none"}, "notes_on_the_results": {"notes": ["The cheapest pair is Ru4–Si3 (2.44 Å), whose exchange takes 1.76 eV.", "The mean distance to the atoms that were nearest to each site goes from 2.51 to 2.58 Å with Si on Ru4's site (3 Ru and 2 Si, which end at 2.46 to 2.74 Å) and from 2.48 to 2.57 Å with Ru on Si3's site (5 Ru and 1 Si, which end at 2.47 to 2.69 Å).", "A learned potential (PET-OMat) gave DFT its first guesses, and found no other low minimum by pushing the atoms around this pair, leaving aside any in which it goes back. Also relaxed: Ru4–Si1 (2.41 Å), 0.22 eV higher; Ru4–Si3 (2.77 Å), 0.50 eV higher; Ru3–Si2 (2.44 Å), 0.53 eV higher; Ru3–Si3 (2.45 Å), 0.75 eV higher; Ru3–Si3 (2.51 Å), 0.89 eV higher. That comparison is only on the relaxation's coarser k-points. Further pairs were relaxed only with that potential, which puts Ru3–Si1 (2.39 Å), Ru4–Si2 (4.78 Å), Ru4–Si2 (4.73 Å) and 13 more higher, though it can misrank them."]}, "run_times": {"this_property": ["Choice of a supercell: 4 s on 16 vCPUs (AMD EPYC).", "The learned potential PET-OMat, relaxations of a supercell with an antisite pair (112 atoms, 22 defect positions): 68 s on 16 vCPUs (AMD EPYC).", "r²SCAN relaxation in a fixed cell, 7 runs (112 atoms, 16 k-points): from 2.2 min to 4.3 min (both of those: 6 steps) on 16 vCPUs (AMD EPYC), summing to 23 min.", "r²SCAN single point, 14 runs: from 35 s (28 atoms, 432 k-points) to 13 min (112 atoms, 108 k-points) on 16 vCPUs (AMD EPYC), summing to 65 min.", "r²SCAN single point (28 atoms, 64 k-points): 24 s on 4 vCPUs (AMD EPYC).", "Together these used 24 vCPU-hours.", "Its runs, timed or not, include those on the perfect crystal."]}}